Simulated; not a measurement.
{"formula": "SiB3", "space_group": "Imma", "property": "point defect", "of": {"defect": "In on Si's site", "site": ["Si", "8h", 0, 0.1545, 0.0025]}, "method": {"name": "HSE06 supercell at one k-point, with the atoms held where r²SCAN left them after a search in PBEsol, and corrected for its size", "program": "VASP 6.6.1, with our DFT code for the band gap and the permittivities, our DFT code for the step to the valence-band top, and pydefect 0.10.1 for the correction", "known_error": "Only two deep acceptors' levels were checked, which were 0.06 and 0.13 eV deeper than measured. Any check of this hybrid's levels against measurement, here or in the notes, used r²SCAN's step from the supercell's highest filled level to the valence-band top. None was repeated with the hybrid's own step, which is used here. That step is calculated in our DFT code, and is taken to be the same in VASP."}, "notes": ["Only the nearest neighbours are listed, so longer bonds may be left out.", "The remaining notes are on the crystal's structure and ground state.", "The gap in r²SCAN is typically 20 to 30% too narrow, by our tests."], "values": {"host_band_gap_eV": 2.18, "stable_charges": [1, 0, -1], "transition_levels": [{"charges": "+1/0", "above_valence_band_eV": 0.58, "below_conduction_band_eV": 1.6}, {"charges": "0/-1", "above_valence_band_eV": 1.31, "below_conduction_band_eV": 0.87}]}, "structure": {"cell": {"a": 8.363, "b": 12.555, "c": 6.205}, "sites": [["Si", "8h", 0, 0.1545, 0.0025], ["Si", "8i", 0.2315, 0.25, 0.5637], ["B", "8h", 0, 0.0691, 0.7286], ["B", "8h", 0, 0.0744, 0.2764], ["B", "16j", 0.1107, 0.1126, 0.5027], ["B", "16j", 0.1749, 0.0016, 0.3447]], "relaxed_in": "r²SCAN", "starting_structure": "a calculated one from the Materials Project"}, "ground_state": {"method": "r²SCAN", "program": "our DFT code", "energy_above_hull_meV_per_atom": 0, "magnetic_order": "none"}, "notes_on_the_results": {"notes": ["Charges from +1 to −1 were calculated, in a supercell of 128 atoms whose images lie 10.4 Å apart. There, at one mean-value k-point, away from Γ, VASP relaxed seven defect structures with PBEsol, and then, with r²SCAN, the best at each charge that the defect held. A relaxation stops, often at its first step in the second functional, once it is predicted to gain under 4 meV more in the first or 8 meV in the second, and that gain is counted. One that runs out of steps may have up to 50 meV left. The size correction (after Kumagai and Oba) uses a static permittivity of 8.9 to 15.3 by axis. Of two sites it is on the one that is lowest at a charge of −1, by 0.19 eV in PBEsol. Its other charges were started only there, and on another site its levels may differ.", "VASP then ran HSE06 on three of the defect's structures and on the perfect cell, with the atoms held. Those are the states that were stable in r²SCAN or might become so, and the hybrid hasn't tested any other charge. The valence-band top is the perfect cell's highest level, moved by HSE06's own step from its k-point to the true top, and the gap of 2.2 eV is HSE06's by our DFT code. The step from the perfect cell's highest filled level to the valence-band top is 0.17 eV, by two HSE06 runs in our DFT code on r²SCAN's structures: the perfect supercell at its one k-point, and the crystal's own cell on a k-mesh. Having only one k-point shifts that level, usually downwards through the exact exchange, and counting the step from it cancels that error.", "As the Fermi level rises through the gap, the defect's charge goes from +1 to 0, then −1. (+1/0) lies 0.58 eV above the valence-band top and 1.60 eV below the conduction-band bottom. (0/−1) lies 1.31 eV above the valence-band top and 0.87 eV below the conduction-band bottom.", "Counting from the valence-band top, the study from r²SCAN's energies, in the same gap, has (+1/0) at 0.79 eV; (0/−1) at 1.49 eV.", "At a charge of −1, it has 2 B at 2.07 to 2.11 Å and 1 Si at 2.52 Å, where Si had 2 B at 1.98 to 2.01 Å and 1 Si at 2.40 Å. At a charge of 0, with one unpaired electron and 66% of the atoms' spin on one In and two B, it has 2 B at 2.12 to 2.17 Å and 1 Si at 2.49 Å, where Si had 2 B at 1.98 to 2.01 Å and 1 Si at 2.40 Å. At a charge of +1, it has 2 B at 2.19 to 2.24 Å and 3 Si at 2.48 to 2.65 Å, where Si had 2 B at 1.98 to 2.01 Å and 3 Si at 2.40 to 2.58 Å."]}, "run_times": {"this_property": ["Our DFT code, r²SCAN single point (32 atoms, 32 k-points): 9 s on 4 vCPUs (AMD EPYC).", "Our DFT code, HSE06 single point with band energies (32 atoms, 36 k-points, bands at 2 k-points): 71 s on 16 vCPUs (AMD EPYC).", "Our DFT code, r²SCAN single point with band energies (32 atoms, 75 k-points, bands at 4 k-points): 5 s on 16 vCPUs (AMD EPYC).", "Our DFT code, r²SCAN DFPT Γ-point phonons, permittivity and Born charges with their ground state (32 atoms, 72 k-points, further k-points of its own for the field's response): 85 s on 16 vCPUs (AMD EPYC).", "pydefect, finite-size charge corrections, 9 runs: 2 to 3 s each on 4 vCPUs, summing to 22 s.", "Our DFT code, HSE06 single point of the perfect supercell for the step to the valence-band top (128 atoms, 1 k-point): 11 s on 16 vCPUs (Intel Xeon).", "Our DFT code, HSE06 single point with band edges for the step to the valence-band top (32 atoms, 80 k-points): 15 s on 16 vCPUs (Intel Xeon).", "Its runs, timed or not, include those on the perfect crystal, and the semilocal search for the defect's structures."]}}